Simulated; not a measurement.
{"formula": "K7Ag3O8", "space_group": "P1", "property": "electric field gradients and quadrupole couplings", "method": {"name": "r²SCAN", "program": "dft", "known_error": "In our tests on 74 crystals, 83 quadrupole couplings of various elements lay typically 10% from the measured ones, and within 25% four times in five, though small ones can be far off."}, "notes": ["The gradients are for atoms at rest. Vzz is the tensor's principal value of largest size. A coupling is the size of eQVzz/h, for the isotope's tabulated quadrupole moment Q (Stone, IAEA, INDC(NDS)-0833, 2021). A site's number counts its element's sites in the structure's order.", "The remaining notes are on the crystal's structure and ground state.", "In our tests on oxides and fluorides of Cu or Ag that is beyond divalent, the gap in r²SCAN was typically 45 to 65% narrower than HSE06's, which may itself be too wide."], "caution": "Some of these results are doubtful; see the notes after them.", "values": {"sites": {"K1": {"Vzz_1e21_V_per_m2": 1.6, "asymmetry": 0.5, "Vzz_axis": "at 55° to its shortest bond (to O)", "isotope": "39K", "quadrupole_coupling_size_MHz": 2.33, "highest_NQR_line_MHz": 1.21}, "K2": {"Vzz_1e21_V_per_m2": 2.6, "asymmetry": 0.77, "Vzz_axis": "at 53° to its shortest bond (to O)", "isotope": "39K", "quadrupole_coupling_size_MHz": 3.79, "highest_NQR_line_MHz": 2.08}, "K3": {"Vzz_1e21_V_per_m2": -5.04, "asymmetry": 0.59, "Vzz_axis": "at 41° to its shortest bond (to O)", "isotope": "39K", "quadrupole_coupling_size_MHz": 7.35, "highest_NQR_line_MHz": 3.88}, "K4": {"Vzz_1e21_V_per_m2": -2.88, "asymmetry": 0.82, "Vzz_axis": "at 42° to its shortest bond (to O)", "isotope": "39K", "quadrupole_coupling_size_MHz": 4.2, "highest_NQR_line_MHz": 2.32}, "K5": {"Vzz_1e21_V_per_m2": 1.5, "asymmetry": 0.33, "Vzz_axis": "at 67° to its shortest bond (to O)", "isotope": "39K", "quadrupole_coupling_size_MHz": 2.18, "highest_NQR_line_MHz": 1.11}, "K6": {"Vzz_1e21_V_per_m2": -1.92, "asymmetry": 0.82, "Vzz_axis": "at 31° to its shortest bond (to O)", "isotope": "39K", "quadrupole_coupling_size_MHz": 2.8, "highest_NQR_line_MHz": 1.55}, "K7": {"Vzz_1e21_V_per_m2": 1.85, "asymmetry": 0.72, "Vzz_axis": "at 66° to its shortest bond (to O)", "isotope": "39K", "quadrupole_coupling_size_MHz": 2.7, "highest_NQR_line_MHz": 1.46}, "Ag1": {"Vzz_1e21_V_per_m2": -3.13, "asymmetry": 0.1}, "Ag2": {"Vzz_1e21_V_per_m2": -5.67, "asymmetry": 0.56}, "Ag3": {"Vzz_1e21_V_per_m2": -3.69, "asymmetry": 0.27}, "O1": {"Vzz_1e21_V_per_m2": -10.8, "asymmetry": 0.55, "isotope": "17O", "quadrupole_coupling_size_MHz": 6.69, "highest_NQR_line_MHz": 1.91}, "O2": {"Vzz_1e21_V_per_m2": -11.2, "asymmetry": 0.5, "isotope": "17O", "quadrupole_coupling_size_MHz": 6.9, "highest_NQR_line_MHz": 1.98}, "O3": {"Vzz_1e21_V_per_m2": -11.4, "asymmetry": 0.49, "isotope": "17O", "quadrupole_coupling_size_MHz": 7.03, "highest_NQR_line_MHz": 2.02}, "O4": {"Vzz_1e21_V_per_m2": -11.0, "asymmetry": 0.53, "isotope": "17O", "quadrupole_coupling_size_MHz": 6.81, "highest_NQR_line_MHz": 1.95}, "O5": {"Vzz_1e21_V_per_m2": 17.3, "asymmetry": 0.17, "isotope": "17O", "quadrupole_coupling_size_MHz": 10.7, "highest_NQR_line_MHz": 3.19}, "O6": {"Vzz_1e21_V_per_m2": 17.1, "asymmetry": 0.19, "isotope": "17O", "quadrupole_coupling_size_MHz": 10.6, "highest_NQR_line_MHz": 3.16}, "O7": {"Vzz_1e21_V_per_m2": 16.6, "asymmetry": 0.23, "isotope": "17O", "quadrupole_coupling_size_MHz": 10.3, "highest_NQR_line_MHz": 3.05}, "O8": {"Vzz_1e21_V_per_m2": 17.4, "asymmetry": 0.22, "isotope": "17O", "quadrupole_coupling_size_MHz": 10.8, "highest_NQR_line_MHz": 3.2}}}, "structure": {"cell": {"a": 6.261, "b": 6.854, "c": 8.751, "alpha": 70.8, "beta": 73, "gamma": 88.18}, "sites": [["K", "1a", 0, 0, 0], ["K", "1a", 0.0158, 0.0366, 0.5741], ["K", "1a", 0.2075, 0.3104, 0.1587], ["K", "1a", 0.5269, 0.7653, 0.6764], ["K", "1a", 0.5481, 0.7897, 0.2323], ["K", "1a", 0.64, 0.2423, 0.3322], ["K", "1a", 0.8849, 0.5588, 0.9108], ["Ag", "1a", 0.0243, 0.6548, 0.3789], ["Ag", "1a", 0.2724, 0.4043, 0.6209], ["Ag", "1a", 0.5257, 0.1551, 0.8581], ["O", "1a", 0.1551, 0.6864, 0.5642], ["O", "1a", 0.2352, 0.4137, 0.4005], ["O", "1a", 0.3082, 0.3916, 0.8427], ["O", "1a", 0.3926, 0.1235, 0.6744], ["O", "1a", 0.6216, 0.2058, 0.0392], ["O", "1a", 0.7006, 0.9093, 0.8696], ["O", "1a", 0.8626, 0.911, 0.358], ["O", "1a", 0.9196, 0.5921, 0.2059]], "relaxed_in": "r²SCAN", "starting_structure": "a guess, made by putting other elements into another crystal's structure, and relaxing or resizing it with learned potentials"}, "ground_state": {"method": "r²SCAN", "program": "dft", "energy_above_hull_meV_per_atom": 0, "magnetic_order": "none"}, "notes_on_the_results": {"notes": ["Where the asymmetry is near 1, Vzz's sign and axis say little.", "The remaining notes are on the crystal's structure and ground state.", "The crystal's relaxation moved far from the starting structure."]}, "run_times": {"this_property": ["r²SCAN single point with electric field gradients (18 atoms, 120 k-points): 28 s on 16 vCPUs (Intel Xeon)."]}}